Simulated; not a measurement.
{"formula": "C10H8FNO4", "space_group": "P-1", "property": "Bader charges", "method": {"name": "r²SCAN+rVV10, with Bader's analysis of the density", "program": "our DFT code", "known_error": "In our tests on over 100 crystals, our DFT code's and VASP's mean charges of an element differed by 0.01 e in the median, and by about 0.3 e at most, in perchlorates, where our DFT code's match a calculation with all the electrons."}, "notes": ["Sites are numbered by element in the order of the structure's list, and are given only where an element's atoms differ by 0.05 e or more.", "A Bader charge is not an oxidation state: in a salt it's usually smaller, and in an alloy it also counts how the atoms share the space.", "Our own script averages the atoms' charges, and gives any maximum of the density on a bond between two like atoms of a non-metal or metalloid to those atoms."], "caution": "The crystal's structure or ground state is in some doubt; see the notes after the results.", "values": {"mean_charges_e": {"C": 0.29, "H": 0.1, "O": -0.82, "N": 0.32, "F": -0.69}, "charges_of_unlike_sites_e": {"C1": 0.05, "C2": 0.55, "C3": 0.02, "C4": 0.49, "C5": 0.49, "C6": 0.9, "C7": 0.27, "C8": 0.03, "C9": 0.07, "C10": 0.02, "H1": 0.12, "H2": 0.14, "H3": 0.1, "H4": 0.09, "H5": 0.13, "H6": 0.05, "H7": 0.08, "H8": 0.04, "O1": -0.52, "O2": -1.11, "O3": -1.12, "O4": -0.52}, "mean_basin_volumes_Å3": {"C": 9.1, "H": 5.8, "O": 14.9, "N": 6.9, "F": 15.4}}, "structure": {"cell": {"a": 6.666, "b": 8.086, "c": 9.092, "alpha": 84.48, "beta": 84.21, "gamma": 67.11}, "sites": [["C", "2i", 0.0268, 0.1868, 0.069], ["C", "2i", 0.0345, 0.5899, 0.1895], ["C", "2i", 0.0414, 0.0676, 0.199], ["C", "2i", 0.1721, 0.3248, 0.8647], ["C", "2i", 0.1765, 0.7265, 0.9916], ["C", "2i", 0.2056, 0.4633, 0.645], ["C", "2i", 0.1993, 0.0084, 0.296], ["C", "2i", 0.2082, 0.2142, 0.991], ["C", "2i", 0.2156, 0.6131, 0.119], ["C", "2i", 0.3788, 0.0692, 0.3111], ["H", "2i", 0.089, 0.9817, 0.7782], ["H", "2i", 0.2374, 0.5843, 0.6129], ["H", "2i", 0.2519, 0.3701, 0.5566], ["H", "2i", 0.3707, 0.147, 0.0282], ["H", "2i", 0.377, 0.5521, 0.1597], ["H", "2i", 0.3499, 0.1966, 0.2485], ["H", "2i", 0.3845, 0.0894, 0.427], ["H", "2i", 0.4609, 0.0286, 0.7247], ["O", "2i", 0.0274, 0.8262, 0.4183], ["O", "2i", 0.0242, 0.4877, 0.3136], ["O", "2i", 0.3189, 0.3733, 0.7742], ["O", "2i", 0.3374, 0.8044, 0.4898], ["N", "2i", 0.1851, 0.8722, 0.4076], ["F", "2i", 0.3491, 0.7554, 0.921]], "relaxed_in": "r²SCAN+rVV10", "starting_structure": "a measured one from the Crystallography Open Database"}, "ground_state": {"method": "r²SCAN+rVV10", "program": "our DFT code", "energy_above_hull_meV_per_atom": 433, "magnetic_order": "none"}, "notes_on_the_results": {"notes": ["The basins leave out 2% of the cell, where the density is under 0.001 electrons per bohr³.", "The remaining notes are on the crystal's structure and ground state.", "Its volume ends 8% smaller than in the measured structure from which it began. The calculation leaves out thermal and zero-point expansion.", "In our tests on crystals of molecules, so narrow a gap in r²SCAN+rVV10 was typically 25 to 40% narrower than HSE06's, which may itself be too narrow."]}, "run_times": {"this_property": ["Our DFT code, r²SCAN+rVV10 single point with Bader charges (48 atoms, 90 k-points): 37 s on 16 vCPUs (Intel Xeon)."]}}